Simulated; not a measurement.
{"formula": "WO2Cl2", "space_group": "Pmc2_1", "property": "point defect", "of": {"defect": "Cl on O's site", "site": ["O", "2a", 0, 0.4925, 0.483]}, "method": {"name": "r²SCAN+rVV10 supercell at one k-point, searched from several starting structures in PBEsol, relaxed in VASP, given its energies by single points in our DFT code, corrected for its size, and set against HSE06's band edges", "program": "VASP 6.6.1 for the supercells' structures, with our DFT code for their energies, our DFT code for the band edges and the permittivity, and pydefect 0.10.1 for the correction", "known_error": "This sort of defect wasn't checked systematically, but donors' levels deeper than 0.1 eV were 0.4 eV from measured ones on average, and anion vacancies' 0.6 eV; formation energies were 0.5 eV off for Schottky and Frenkel pairs, nearly all in halides, and a like calculation of neutral oxygen vacancies was 0.8 eV off. All those tests but the oxygen vacancies' had VASP's energies for the supercells, and not our DFT code's. The cells weren't relaxed again in our DFT code, which would usually change the energies only slightly. A capture's relaxation and emission peak are more sensitive to that."}, "notes": ["Charges from +1 to −3 were calculated, in a supercell of 50 atoms whose images lie 10.9 Å apart. There, at one mean-value k-point, away from Γ, VASP relaxed 19 defect structures with PBEsol, and then, with r²SCAN+rVV10, the best at each charge that the defect held. A relaxation stops, often at its first step in the second functional, once it is predicted to gain under 4 meV more in the first or 8 meV in the second, and that gain is counted. One that runs out of steps may have up to 50 meV left. The size correction (after Kumagai and Oba) uses a static permittivity of 3.9 to 8.9 by axis. Of two sites it is on the one that is lowest at a charge of +1, by 0.20 eV in PBEsol. Its other charges were started only there, and on another site its levels may differ.", "Only the nearest neighbours are listed, so longer bonds may be left out. In such a compound of W, HSE06's gap may be too wide as well as too narrow, and the levels' depths err with it. The edges' error also passes into the formation energies of charged states, and of those with a shallow or localised carrier.", "The remaining notes are on the crystal's structure and ground state.", "The gap in r²SCAN+rVV10 is typically 20 to 30% too narrow, by our tests."], "caution": "Some of these results are doubtful; see the notes after them.", "structure": {"cell": {"a": 7.978, "b": 3.865, "c": 7.623}, "sites": [["W", "2a", 0, 0.0554, 0], ["O", "2a", 0, 0.0071, 0.2308], ["O", "2a", 0, 0.4925, 0.483], ["Cl", "4c", 0.2838, 0.0165, 0.4664]], "relaxed_in": "r²SCAN+rVV10", "starting_structure": "a calculated one from the Materials Project"}, "values": {"host_band_gap_eV": 3.2, "stable_charges": [1, 0], "further_charges_may_be_stable": true, "transition_levels": [{"charges": "+1/0", "above_valence_band_eV": 2.32, "below_conduction_band_eV": 0.87, "kind": "electron localised at the defect"}], "formation_energy_with_fermi_level_at_valence_band_top_eV": {"+1": -1.7, "0": 0.62}, "formation_energy_with_fermi_level_in_mid_gap_eV": -0.1, "growth_for_these_energies": {"chemical_potentials_from_elements_at_0_K_eV": {"Cl": -1.09, "O": -2.54}, "in_equilibrium_with": ["solid WOCl₄ from the Materials Project", "solid W₁₇O₄₇ from the Materials Project"]}, "unpaired_electrons": {"+1": 0, "0": 1}, "capture_of_a_carrier": {"charge_before": 0, "captures": "hole", "zero_phonon_line_eV": 2.32, "relaxation_energy_eV": 0.46, "mean_phonon_energy_meV": 61, "huang_rhys_factor": null, "classical_barrier_to_nonradiative_capture_eV": 1.9, "emission_peak_if_radiative_eV": 1.87, "emission_width_at_300_K_eV": 0.43}}, "ground_state": {"method": "r²SCAN+rVV10", "program": "our DFT code", "energy_above_hull_meV_per_atom": 17, "magnetic_order": "none"}, "notes_on_the_results": {"notes": ["Aligned by the mean electrostatic potential, HSE06's valence-band top lies 0.54 eV below r²SCAN+rVV10's, and its conduction-band bottom 0.24 eV above r²SCAN+rVV10's, whose gap is 2.41 eV with the supercell's settings. These values leave out spin–orbit coupling, which narrows the ground state's gap by 0.07 eV. Unless it is said below, a deep level stays put while those edges move, so its depth changes by that edge's shift.", "The formation energies and levels are from single points in our DFT code with r²SCAN+rVV10, at the same k-point, on the structures that VASP relaxed: the perfect cell's and the defect's at charges of +1, 0, −1, −2 and −3, and also as the trapped electron distorts it. The elements' energies are our DFT code's too, as the chemical potentials are. The structures, the spins, the orbitals that decide which states count and the relaxation that follows a capture are VASP's. So are r²SCAN's own gap and band edges above, and the energy by which the perfect crystal traps a carrier, which therefore compares only roughly with the energies here.", "At the level (+1/0) the electron is localised on and around one W (one with 3 Cl and 3 O neighbours). Its energy is taken from the orbital that it fills, in the distorted cell with that orbital empty, since r²SCAN would spread it out, and moves with the conduction-band bottom from r²SCAN to HSE06. It isn't known whether the defect can turn negative, since no starting structure put a second electron into the first one's distortion.", "At a charge of +1, it has 2 W at 2.45 to 2.52 Å and 2 O at 2.89 Å, where O had 2 W at 1.75 to 2.12 Å and 2 O at 2.69 to 2.77 Å, and lies 1.2 Å off the site, and 2 Cl atoms have moved 0.8 to 0.9 Å away from the defect's site. At a charge of 0 the defect has the localised electron. 39% of its orbital is on one W, with 26% on another W and 21% in all on three Cl, up to 4.3 Å away. The first W's 3 bonds to O, of 1.75 to 2.04 Å, lengthen by between 0.00 and 0.06 Å, and its 3 bonds to Cl, of 2.28 to 2.52 Å, change by between −0.07 and +0.03 Å.", "By these energies the crystal can't form from Cl₂ and O₂ at 1000 K and 1 bar (−1.20 eV for Cl and −1.10 eV for O), so the growth that needs the least of those gases is taken, whether or not it is the best.", "At a charge of 0 the defect can capture a hole from the valence-band top, which frees 2.32 eV. The atoms then move, by 4.1 amu^½ Å in mass-weighted distance, and give 0.46 eV to phonons, so the emission peaks at 1.87 eV. Of that relaxation, 0.26 eV is the correction for the cell's size, mostly for the ions' polarisation beyond it. The motion and its forces are only those within the cell. By the forces that set off that motion, the phonons' mean energy is 61 meV, and so the Huang–Rhys factor is 7.5. That makes the band 0.39 eV wide at half its height in the cold, and 0.43 eV at 300 K. The two states' parabolas cross 1.9 eV up, which is the classical barrier to capture without light. Any error in HSE06's gap passes into these energies. Stiff modes rule the phonons' mean energy, and far softer ones the atoms' motion, so that Huang–Rhys factor can't be trusted. The hole is taken from its band's edge, though by this method it first traps itself in this crystal, by 0.69 eV, which would lower the zero-phonon line by as much. In our tests in GaN, this method's emission peaks were 0.15 to 0.9 eV too low.", "At a charge of −1 the extra electrons spread widely from each of the search's usual starting structures that settled in PBEsol, whose conduction band lies too low. So four distorted starting structures were relaxed again at a k-point where that band lies 0.17 eV higher. None gave a settled structure with those electrons localised in the gap. A DX centre isn't ruled out.", "These further numbers aren't settled. A state at a charge of −2 isn't counted, since this method can't put a further, loosely held electron on the same footing as the trapped first one. If it is counted, then by r²SCAN+rVV10's own states, at +1, 0, −1, −2 and −3, without the trapped one, (0/−2) lies 0.07 eV below the conduction-band bottom. A carrier in a wide orbital is counted from its band edge there, and moves with it from r²SCAN to HSE06. The energy of so spread an electron depends on the cell. At its one k-point, the perfect crystal's lowest empty level lies 0.43 eV above the conduction-band bottom.", "With the Fermi level less than 1.70 eV above the valence-band top its energy is below zero, so it would form until it had pushed the Fermi level back. The supercell's shape and volume were held, and the strain around this Cl reaches its images, so the formation energies may be too high or too low.", "The remaining notes are on the crystal's structure and ground state.", "The crystal lies 17 meV per atom above another structure of this formula, one from our own calculations in space group Cc."]}, "run_times": {"this_property": ["Our DFT code, r²SCAN single point, 2 runs (10 atoms): 11 s (40 k-points) and 18 s (160 k-points) on 4 vCPUs (AMD EPYC).", "Our DFT code, r²SCAN single point with band energies, 2 runs (10 atoms, 40 k-points): 12 s (bands at 20 k-points) and 24 s (bands at 69 k-points) on 4 vCPUs (AMD EPYC).", "Our DFT code, HSE06 single point with band energies (10 atoms, 54 k-points, bands at 4 k-points): 63 s on 16 vCPUs (AMD EPYC).", "Our DFT code, r²SCAN single point with band energies (10 atoms, 108 k-points, bands at 4 k-points): 10 s on 4 vCPUs (AMD EPYC).", "Our DFT code, r²SCAN DFPT Γ-point phonons, permittivity and Born charges with their ground state (10 atoms, 72 k-points, further k-points of its own for the field's response): 33 s on 16 vCPUs (AMD EPYC).", "pydefect, finite-size charge corrections, 26 runs: 2 to 3 s each on 4 vCPUs (AMD EPYC), summing to 65 s.", "Our DFT code, r²SCAN+rVV10 single point, 7 runs (50 atoms, 1 k-point): from 14 s (charged cell) to 54 s on 4 vCPUs (Intel Xeon), summing to 2.8 min.", "Our DFT code, r²SCAN+rVV10 single point with band energies, 2 runs (10 atoms, 108 k-points): 33 s (bands at 15 k-points) and 39 s (bands at 4 k-points) on 4 vCPUs (Intel Xeon).", "Its runs, timed or not, include those on the perfect crystal, and any on an element, but not those behind its hull of competing phases."]}}